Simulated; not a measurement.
{"material": "amorphous SiO₂/largely crystalline HfO₂ with an oxide layer of 50% Ac and 50% Ce, at 3.6×10¹⁴ cations/cm²", "family": "thinner and thicker dipole layers between amorphous silica and largely crystalline hafnia", "design": {"dopant": "Ce", "codopant": "Ac", "share": 50, "cations": 4}, "added_cations_1e14_per_cm2": {"Ac": 1.81, "Ce": 1.81}, "method": "Learned potentials made this structure. NEP89 quenched the two films, and PET-MAD relaxed them, and then, with every mass set to 25 u, melted the middle of the stack at 5000 K, held it at 3200 K for 4.5 ps, cooled it to 1400 K in 9 ps and then to 100 K, and relaxed it. r²SCAN at 500 eV (PAW, Γ point, dipole correction) then relaxed it for up to 12 steps, towards 0.12 eV/Å. Atoms tagged 0 stayed where the potentials put them, and those tagged 2 moved as one body. The undoped stacks' and crystalline oxides' values were calculated beforehand in the DFT code, with the same PAW files. A threshold shift is the vacuum step of a blank, which is the same stack with a layer of HfO₂, less this stack's. The blank's layer has as many cations as this one. What HSE06 adds to the blank is taken from a blank with eight. No cell was tested for whether bonds still join the silica to the hafnia.", "check_against_measurements": "At this dose the method failed its check. With La, Al and Y, mean shifts from the blank were 0.165 V off, where predicting no shift gives 0.166, though the three came out in the measured order. From the stack with no layer, which wasn't the check's zero, they were 0.05 V off. The measured values were interpolated or scaled from other doses, and the other elements and quantities are unchecked at this one. No measured shift was compared for Ac. No measured shift was compared for Ce.", "limits": "There is no silicon channel, gate metal or fixed charge, and the layer was put at the interface by hand. The potentials have no explicit long-range electrostatics. PET-MAD's energies favour large dipoles more than r²SCAN's do, so it probably exaggerates differences between layers. The slab's free faces can set its gap. The melt's height is fixed by an assumed volume for each oxide, which the added thickness mostly repeats.", "note": "This is one small glass. Its step scatters from glass to glass by 0.6 to 1.2 V, depending on the layer, so only the mean of many is a prediction. A state's shares are as the DFT code divides it among the atoms, and another division would give other shares.", "zero_of_the_shifts": "The blank only adds HfO₂ to HfO₂, which should shift nothing, yet its vacuum step lies 0.21 ± 0.05 V from that of the stack with no layer, for an unknown cause. So the zero of these shifts is unsure by about that much, and those from the blank were mostly more negative than the measured ones.", "threshold_shift_of_all_cells_V": {"mean": -0.385, "standard_error": 0.079, "cells": 124, "mean_from_the_stack_with_no_layer": -0.179}, "r2SCAN": {"vacuum_step_hafnia_less_silica_eV": -0.786, "slab_gap_eV": 1.258, "highest_filled_state_shares": {"O": 0.95, "Si": 0.0, "Hf": 0.05, "Ce": 0.0, "Ac": 0.0}, "lowest_empty_state_shares": {"O": 0.05, "Si": 0.0, "Hf": 0.0, "Ce": 0.95, "Ac": 0.0}, "threshold_shift_V": -1.294, "largest_force_left_eV_per_angstrom": 0.092, "dopants": {"Ac": {"effective_coordination_number": 4.7, "oxygen_bond_angstrom": 2.499, "share_of_its_oxygens_on_Si": 0.45, "share_of_its_oxygens_on_Hf": 0.82}, "Ce": {"effective_coordination_number": 5.88, "oxygen_bond_angstrom": 2.296, "share_of_its_oxygens_on_Si": 0.0, "share_of_its_oxygens_on_Hf": 1.0}}, "Si_O_Si_bridges": 42, "oxygens_on_one_Si": 11, "O_O_bonds": 0}, "structure_from_the_learned_potentials": {"cell_angstrom": [10.5, 10.5, 28.0], "elements": "O O O O O Si O Si O O O O Si O Si O Si O Si O O O O Si O Si Si Si O Si O O O Si O Si Si O Si Si O O Si O O Si O Si O O O O O O O Si Si O O O O Si O O O O O O Si O O Si O Hf O O O O Hf Hf O O Hf O O Hf O O Hf O Hf O O O O O Hf O Hf O O O O O O O Hf O O O Hf Hf Hf O O Hf O Hf Hf O O O Hf Hf Hf O O O O O O Hf Hf Hf O O Hf O O O O O O Hf Ce Ac Ac O O Ce O O O O O", "tags": "00010111010101100110000000010110111000000010110111001100010111111011110112222121121122112121222212112222122121122112121222111122211211121111121211111111111", "positions_angstrom": [[1.98, 3.914, 7.836], [7.871, 2.614, 7.954], [5.545, 5.747, 6.458], [4.368, 7.482, 9.514], [4.013, 0.08, 5.878], [2.578, 2.435, 11.222], [5.476, 4.957, 10.755], [1.457, 5.423, 11.332], [9.98, 6.447, 5.076], [1.806, 7.294, 14.735], [4.756, 4.007, 8.226], [5.174, 0.365, 11.779], [0.583, 4.335, 8.566], [6.327, 9.016, 10.353], [3.452, 7.899, 10.781], [0.914, 9.46, 8.815], [7.845, 2.907, 6.339], [1.95, 3.892, 11.67], [2.09, 10.446, 9.432], [8.814, 4.104, 5.818], [8.344, 1.584, 5.503], [6.611, 7.559, 8.135], [1.002, 4.284, 5.422], [5.262, 9.753, 6.494], [1.362, 9.98, 6.302], [8.335, 0.04, 6.026], [10.143, 5.045, 5.916], [9.327, 1.476, 12.017], [5.351, 8.254, 5.87], [7.281, 3.662, 11.924], [0.312, 1.781, 12.56], [2.798, 0.661, 8.129], [5.04, 3.849, 15.406], [5.694, 9.331, 11.811], [3.313, 1.975, 12.626], [9.176, 7.733, 5.714], [5.084, 4.227, 6.656], [10.095, 8.07, 7.011], [2.203, 3.553, 6.248], [0.196, 9.522, 7.367], [6.27, 3.27, 6.088], [4.989, 9.603, 8.081], [4.938, 1.606, 12.776], [9.394, 0.018, 7.281], [9.059, 1.447, 10.371], [4.755, 4.027, 9.797], [2.123, 1.965, 5.943], [0.439, 6.773, 13.951], [8.758, 0.064, 12.528], [5.901, 2.817, 12.321], [6.756, 10.362, 6.365], [8.835, 9.25, 5.097], [2.548, 6.613, 11.139], [4.4, 8.321, 12.048], [10.26, 2.956, 8.738], [2.582, 0.539, 6.53], [6.294, 7.138, 6.588], [2.8, 9.335, 10.379], [7.734, 7.048, 5.907], [7.809, 3.671, 10.325], [8.435, 2.73, 12.616], [7.148, 5.971, 14.041], [7.341, 5.103, 12.691], [0.547, 5.934, 12.561], [1.828, 1.231, 10.427], [10.331, 5.324, 7.519], [3.784, 2.837, 10.202], [0.717, 5.216, 9.914], [8.731, 2.67, 9.357], [5.045, 1.102, 14.331], [3.7, 4.014, 5.84], [5.599, 8.429, 9.034], [6.975, 7.043, 17.038], [1.834, 7.283, 21.396], [5.331, 0.6, 22.924], [0.083, 0.913, 21.098], [5.33, 3.407, 22.862], [2.086, 4.503, 15.317], [8.834, 2.033, 21.391], [6.894, 8.349, 18.636], [2.05, 0.232, 15.714], [1.831, 0.6, 22.919], [3.702, 3.409, 18.822], [6.985, 2.22, 17.005], [5.335, 8.66, 22.87], [5.334, 7.284, 21.4], [1.867, 7.415, 19.363], [9.699, 8.187, 16.61], [3.584, 9.948, 22.495], [8.794, 7.517, 19.178], [0.085, 9.95, 22.494], [0.193, 6.053, 17.652], [3.583, 0.914, 21.104], [8.834, 5.847, 22.921], [5.328, 5.846, 22.924], [7.087, 8.692, 20.919], [3.574, 8.387, 18.6], [0.083, 6.166, 21.102], [0.814, 9.102, 15.594], [5.257, 7.419, 19.351], [1.832, 5.846, 22.917], [3.583, 6.167, 21.101], [1.83, 3.407, 22.856], [7.082, 6.168, 21.108], [2.947, 10.205, 18.743], [3.576, 3.436, 20.906], [0.08, 4.696, 22.486], [5.212, 9.174, 17.507], [0.083, 8.687, 20.916], [7.775, 10.112, 18.463], [1.857, 0.889, 17.7], [3.579, 4.697, 22.488], [5.332, 2.032, 21.395], [7.503, 5.088, 15.398], [3.993, 6.702, 16.726], [7.084, 9.95, 22.5], [5.384, 2.266, 19.321], [1.832, 2.032, 21.388], [5.598, 5.526, 16.388], [1.836, 8.658, 22.865], [8.832, 3.408, 22.86], [0.078, 3.438, 20.903], [8.877, 6.24, 16.55], [5.239, 2.114, 16.066], [0.154, 8.147, 18.581], [5.409, 4.485, 18.122], [7.081, 3.441, 20.909], [7.083, 0.917, 21.11], [8.835, 8.659, 22.873], [10.192, 5.829, 15.03], [3.567, 2.132, 17.163], [7.081, 4.697, 22.493], [7.109, 3.312, 18.764], [2.044, 5.991, 16.53], [8.458, 4.685, 17.95], [8.838, 0.601, 22.921], [8.481, 9.322, 14.017], [2.374, 4.731, 18.154], [1.898, 8.218, 17.1], [0.309, 2.34, 16.986], [0.239, 10.134, 17.927], [3.592, 8.69, 20.914], [8.843, 2.314, 19.179], [8.834, 7.286, 21.401], [8.727, 0.592, 17.028], [1.262, 2.493, 14.569], [5.167, 8.777, 15.185], [1.886, 2.314, 19.234], [9.865, 0.037, 15.144], [0.083, 3.844, 18.582], [8.084, 7.272, 14.237], [7.314, 9.945, 15.554], [6.579, 9.093, 13.103], [5.63, 6.466, 14.44], [10.372, 8.324, 13.802]]}, "structure_after_r2SCAN": {"cell_angstrom": [10.5, 10.5, 28.0], "elements": "O O O O O Si O Si O O O O Si O Si O Si O Si O O O O Si O Si Si Si O Si O O O Si O Si Si O Si Si O O Si O O Si O Si O O O O O O O Si Si O O O O Si O O O O O O Si O O Si O Hf O O O O Hf Hf O O Hf O O Hf O O Hf O Hf O O O O O Hf O Hf O O O O O O O Hf O O O Hf Hf Hf O O Hf O Hf Hf O O O Hf Hf Hf O O O O O O Hf Hf Hf O O Hf O O O O O O Hf Ce Ac Ac O O Ce O O O O O", "tags": "00010111010101100110000000010110111000000010110111001100010111111011110112222121121122112121222212112222122121122112121222111122211211121111121211111111111", "positions_angstrom": [[1.98, 3.914, 7.836], [7.871, 2.614, 7.954], [5.545, 5.747, 6.458], [4.353, 7.474, 9.483], [4.013, 0.08, 5.878], [2.796, 2.324, 11.114], [5.32, 5.001, 10.749], [1.593, 5.307, 11.254], [9.98, 6.447, 5.076], [1.896, 6.686, 14.738], [4.756, 4.007, 8.226], [5.308, 0.277, 11.659], [0.583, 4.335, 8.566], [6.401, 8.923, 10.309], [3.482, 7.865, 10.787], [0.914, 9.46, 8.815], [7.845, 2.907, 6.339], [2.266, 3.831, 11.376], [2.12, 10.403, 9.423], [8.814, 4.104, 5.818], [8.344, 1.584, 5.503], [6.611, 7.559, 8.135], [1.002, 4.284, 5.422], [5.262, 9.753, 6.494], [1.362, 9.98, 6.302], [8.335, 0.04, 6.026], [10.143, 5.045, 5.916], [9.44, 1.185, 11.908], [5.351, 8.254, 5.87], [7.378, 3.331, 11.979], [0.358, 1.701, 12.452], [2.798, 0.661, 8.129], [5.27, 3.359, 15.443], [5.798, 9.24, 11.77], [3.395, 1.804, 12.568], [9.176, 7.733, 5.714], [5.084, 4.227, 6.656], [10.095, 8.07, 7.011], [2.203, 3.553, 6.248], [0.196, 9.522, 7.367], [6.27, 3.27, 6.088], [4.989, 9.603, 8.081], [5.013, 1.434, 12.731], [9.394, 0.018, 7.281], [9.138, 1.272, 10.266], [4.816, 3.938, 9.798], [2.123, 1.965, 5.943], [0.518, 6.262, 13.938], [9.126, -0.326, 12.361], [5.896, 2.728, 12.361], [6.756, 10.362, 6.365], [8.835, 9.25, 5.097], [2.544, 6.62, 11.177], [4.477, 8.265, 12.031], [10.26, 2.956, 8.738], [2.582, 0.539, 6.53], [6.294, 7.138, 6.588], [2.821, 9.302, 10.389], [7.734, 7.048, 5.907], [7.819, 3.449, 10.379], [8.355, 2.21, 12.611], [7.284, 5.601, 14.045], [7.539, 4.776, 12.684], [0.645, 5.512, 12.522], [1.895, 1.199, 10.39], [10.331, 5.324, 7.519], [4.11, 2.543, 10.164], [0.746, 5.213, 9.892], [8.763, 2.554, 9.34], [5.161, 0.785, 14.221], [3.7, 4.014, 5.84], [5.591, 8.411, 9.02], [7.235, 6.478, 17.041], [2.147, 6.537, 21.309], [5.645, -0.146, 22.837], [0.397, 0.167, 21.01], [5.644, 2.661, 22.775], [2.127, 3.917, 15.312], [9.148, 1.286, 21.304], [7.181, 7.764, 18.627], [2.344, -0.432, 15.653], [2.145, -0.146, 22.832], [4.009, 2.734, 18.753], [7.308, 1.654, 16.922], [5.648, 7.914, 22.783], [5.648, 6.538, 21.314], [2.172, 6.689, 19.277], [9.929, 7.6, 16.614], [3.898, 9.202, 22.408], [9.097, 6.815, 19.086], [0.399, 9.204, 22.406], [0.472, 5.405, 17.591], [3.896, 0.168, 21.017], [9.147, 5.101, 22.834], [5.642, 5.1, 22.837], [7.401, 7.946, 20.832], [3.886, 7.672, 18.53], [0.397, 5.42, 21.015], [1.014, 8.509, 15.58], [5.572, 6.706, 19.276], [2.145, 5.1, 22.83], [3.896, 5.421, 21.014], [2.143, 2.661, 22.77], [7.396, 5.422, 21.022], [3.201, 9.488, 18.672], [3.89, 2.69, 20.82], [0.394, 3.95, 22.399], [5.531, 8.571, 17.531], [0.396, 7.941, 20.829], [8.14, 9.484, 18.433], [2.195, 0.212, 17.627], [3.893, 3.951, 22.401], [5.646, 1.286, 21.308], [7.692, 4.674, 15.358], [4.206, 6.133, 16.815], [7.398, 9.204, 22.413], [5.688, 1.574, 19.228], [2.146, 1.286, 21.301], [5.832, 5.011, 16.431], [2.15, 7.912, 22.778], [9.145, 2.662, 22.773], [0.392, 2.692, 20.816], [9.111, 5.66, 16.624], [5.542, 1.607, 15.996], [0.462, 7.534, 18.542], [5.701, 3.849, 18.111], [7.395, 2.695, 20.822], [7.397, 0.171, 21.023], [9.148, 7.913, 22.786], [10.158, 5.343, 14.924], [3.886, 1.472, 17.093], [7.395, 3.951, 22.406], [7.399, 2.668, 18.701], [2.277, 5.389, 16.527], [8.762, 4.025, 17.921], [9.152, -0.145, 22.834], [8.704, 8.983, 13.875], [2.631, 4.023, 18.087], [2.092, 7.578, 17.063], [0.573, 1.682, 16.969], [0.53, 9.518, 17.83], [3.905, 7.944, 20.827], [9.138, 1.64, 19.091], [9.148, 6.54, 21.314], [9.032, 0.044, 16.997], [1.452, 1.832, 14.515], [5.504, 8.302, 15.13], [2.197, 1.62, 19.162], [10.144, -0.454, 15.073], [0.401, 3.166, 18.519], [8.017, 7.032, 14.134], [7.577, 9.61, 15.468], [6.741, 9.0, 13.015], [5.737, 5.953, 14.486], [10.5, 7.826, 13.789]]}, "run_times": ["melt and quench of 2 cells with the learned potential PET-MAD, 64 runs (155 atoms): 1,849 to 4,348 s each on 4 vCPUs (AMD EPYC, Intel Xeon).", "r²SCAN relaxation, 128 runs (155 atoms): 403 to 8,822 s each on 16 vCPUs (AMD EPYC, Intel Xeon).", "HSE06 single point, 4 runs (155 atoms): 722 to 1,228 s each on 16 vCPUs (AMD EPYC, Intel Xeon)."]}